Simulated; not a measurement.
{"formula": "Sr2CdAs2", "space_group": "Cmc2_1", "property": "spontaneous polarisation and its reversal", "method": {"name": "r²SCAN+rVV10, by the Berry phase along a path from a relaxed non-polar structure, at 0 K", "program": "The DFT code, with our own scripts for that structure, the path, the branch and the barrier", "known_error": "In our tests on 22 ferroelectric phases, the polarisation at 0 K was typically 28% from the one measured at finite temperature and usually too high, by half or more in all five with barriers under 5 meV per atom. At worst it was 6.6 times the measured one in SrBi₂Ta₂O₉ and 3.5 times in Sn₂P₂S₆, or 1.9 and 2.3 times other published values, which we took up only after seeing those misses. No measurement tests the barrier or the field."}, "notes": ["The polarisation is the change from the reference, a non-polar structure halfway to the reversed crystal, on the one branch that the Berry phase follows over 7 points of a path from there to the crystal, which are interpolated and not relaxed. It is the charge that this route carries, and one that moves other atoms, or turns whole molecules, can give another size or the opposite sign.", "The reference was relaxed with its symmetry held, and is given with its own axes, origin and order of sites.", "The shifts of the crystal's sites run from the reference to the crystal, and are measured from the mean of the As atoms.", "The reference is the top of the path. Another route could be easier.", "The ideal field comes from the path's steepest slope of the energy against the polarisation, with the whole crystal turning over at once. Real crystals switch at far lower fields, by moving the walls between domains, if they don't break down first.", "Of five far references that were found, DFT was given only the two that a learned potential, PET-OMat, chose after relaxing each itself. No value here is the potential's.", "References were sought only in the crystal's primitive cell. An antipolar order that needs a larger cell wasn't tried, and could lie far lower, even below the crystal."], "caution": "Some of these results are doubtful; see the notes after them.", "structure": {"cell": {"a": 4.446, "b": 16.887, "c": 7.595}, "sites": [["Sr", "4a", 0, 0.0344, 0], ["Sr", "4a", 0, 0.203, 0.3416], ["Cd", "4a", 0, 0.4044, 0.1565], ["As", "4a", 0, 0.1752, 0.7485], ["As", "4a", 0, 0.437, 0.7938]], "relaxed_in": "r²SCAN+rVV10", "starting_structure": "a measured one from the Crystallography Open Database"}, "values": {"spontaneous_polarisation_μC_per_cm2": 11.7, "switching_barrier_upper_bound_meV_per_atom": 79.3, "polar_well_depth_upper_bound_meV_per_atom": 79.3, "ideal_switching_field_upper_bound_MV_per_cm": 64.5, "its_components_along_the_axes_μC_per_cm2": {"c": -11.7}, "quanta_between_branches_μC_per_cm2": {"c": 42.7}, "shifts_along_the_polarisation_Å": {"Sr1": 0.16, "Sr2": -0.54, "Cd": 0.87, "As1": 0.17, "As2": -0.17}, "reference_band_gap_eV": 0.5, "reference_energy_above_the_crystal_meV_per_atom": 79.3, "reference_structure": {"space_group": "Cmcm", "cell": {"a": 4.562, "b": 17.056, "c": 7.274}, "sites": [["Sr", "4a", 0, 0, 0], ["Sr", "4c", 0, 0.1991, 0.25], ["Cd", "4c", 0, 0.4047, 0.25], ["As", "4c", 0, 0.566, 0.25], ["As", "4c", 0, 0.8272, 0.25]]}}, "ground_state": {"method": "r²SCAN+rVV10", "program": "dft", "energy_above_hull_meV_per_atom": 0, "magnetic_order": "none"}, "notes_on_the_results": {"notes": ["The path has a gap at every point that was calculated.", "The search went on to far references, which take a large shear, or a shift of over 1.2 Å for some atom or 0.56 Å as a root mean square. Their paths' values are printed only for comparison, since a real crystal may well not switch by so long a route.", "A far one, in space group P2_1/c, lies 175 meV per atom above the crystal. Its unrelaxed path's barrier is 202 meV per atom, and it carries 11.7 μC/cm².", "A far one, in space group P2_1/c, lies 188 meV per atom above the crystal. Its unrelaxed path's barrier is 264 meV per atom, and it carries 73.6 μC/cm².", "The remaining notes are on the crystal's structure and ground state.", "At its size, the gap in r²SCAN+rVV10 is typically 20 to 40% too narrow, by our tests, and can be under half the real one."]}, "run_times": {"this_property": ["r²SCAN+rVV10 relaxation, 5 runs (10 atoms): from 8 s (60 k-points, 2 steps) to 18 s (72 k-points, 8 steps) on 16 vCPUs (AMD EPYC), summing to 66 s.", "r²SCAN+rVV10 single point (10 atoms, 160 k-points): 17 s on 4 vCPUs (AMD EPYC).", "r²SCAN+rVV10 single point, 2 runs (10 atoms, 144 k-points): 9 to 11 s each on 16 vCPUs (AMD EPYC).", "r²SCAN+rVV10 single point with band energies, 3 runs (10 atoms): from 11 s (36 k-points, bands at 92 k-points) to 19 s (72 k-points, bands at 144 k-points) on 16 vCPUs (AMD EPYC), summing to 43 s.", "r²SCAN+rVV10 single point with band energies, 5 runs (10 atoms): from 11 s (36 k-points, bands at 6 k-points) to 24 s (72 k-points, bands at 10 k-points) on 4 vCPUs (AMD EPYC), summing to 88 s.", "r²SCAN+rVV10 single point with Berry-phase polarisation, 7 runs (10 atoms, 196 k-points): 26 to 33 s each on 4 vCPUs (AMD EPYC), summing to 3.5 min.", "r²SCAN+rVV10 single point with Berry-phase polarisation, 20 runs (10 atoms, 196 k-points): 13 to 19 s each on 16 vCPUs (AMD EPYC), summing to 5.2 min.", "The learned potential PET-OMat, screening of polarisation-switching paths (10 atoms, 5 paths): 44 s on 4 vCPUs (AMD EPYC).", "Together these used 2.4 vCPU-hours."]}}